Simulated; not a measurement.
{"formula": "Ba3P4", "space_group": "Fdd2", "property": "lattice thermal conductivity", "of": {"temperature_K": 600}, "method": {"name": "the phonons' Boltzmann equation with three-phonon, four-phonon and isotope scattering, and wave-like tunnelling between branches, on forces from r²SCAN+rVV10", "program": "The DFT code, phono3py 4.13 and FourPhonon 1.3, with our own scripts for the force constants", "known_error": "In our tests near 300 K, some in PBEsol, crystals that were too anharmonic for this method or had imaginary modes came out at 0.3 to 4 times the measured value."}, "notes": ["An element's sites are numbered in the order in which the structure lists them.", "Wavevectors q are in the reciprocal axes of the conventional cell."], "caution": "Some of these results are doubtful; see the notes after them.", "values": {"conductivity_W_per_m_K": null}, "structure": {"cell": {"a": 14.838, "b": 18.179, "c": 6.19}, "sites": [["Ba", "8a", 0, 0, 0], ["Ba", "16b", 0.0055, 0.1692, 0.4922], ["P", "16b", 0.0778, 0.4968, 0.0068], ["P", "16b", 0.097, 0.1729, 0.98]], "relaxed_in": "r²SCAN+rVV10", "starting_structure": "a measured one from the Crystallography Open Database"}, "ground_state": {"method": "r²SCAN+rVV10", "program": "dft", "energy_above_hull_meV_per_atom": 0, "magnetic_order": "none"}, "notes_on_the_results": {"notes": ["The conductivity isn't settled, since in displacements as large as thermal motion's at 600 K the cubic forces are 31.4% of the harmonic ones, and we trust force constants of the lattice at rest only up to 30%. Its phonons' widths are on average 7.1% of their frequencies. The fitted force constants give no imaginary phonon.", "The solution itself came to 0.79 W/(m K), as a mean over directions. That and the figures below may be far off, and count as no values. In our tests, crystals that were too anharmonic mostly came out at 0.4 to 0.9 times their measured conductivities, but CuI at 4 times. The force constants were fitted to the forces in 100 randomly displaced supercells, with Born charges found by perturbation theory with r²SCAN.", "By direction, the solution came to 0.80 W/(m K) along a, 0.69 along b and 0.87 along c.", "The heat capacity is 1.36 MJ/(m³ K). In displacements as large as classical thermal motion's, the cubic forces are 31% of the harmonic ones. The strongest bonds set that figure, which says little of a loosely held atom. Over all the modes, most of which carry little heat, the phonons' widths are on average 7.1% of their frequencies, and would be 3.7% without four-phonon scattering. Four-phonon collisions make 16% of the scattering of those that carry the heat.", "Half of the heat is carried by phonons below 30 cm⁻¹, and nine tenths below 78, in a spectrum that reaches 405 and whose widest gap runs from 310 to 391. Half is carried by free paths of over 19 nm, in modes that hold 0.48% of the heat capacity. Half is carried by phonons that are faster than 2.0 km/s, and half by those that live longer than 8.4 ps. These medians follow whichever modes still carry the heat, so more scattering can raise them.", "By frequency, in steps of 20 cm⁻¹ from zero, the shares of the heat are 30, 37, 13, 10, 4 and 4%, with 2% above 120. By branch, counted from the lowest at each wavevector, the first 6 carry 25, 26, 24, 3, 3 and 3%, and the other 36 together 15%.", "These are the 8 modes with the largest shares of the heat on this mesh of 540 wavevectors, each with its number of equivalent wavevectors, its frequency, speed and lifetime, and their joint share: branch 3 at q = (1/5, 0, 0), ×2, 17 cm⁻¹, 3.9 km/s, 38 ps, 4.2%; branch 1 at q = (0, 1/3, 0), ×2, 14 cm⁻¹, 2.2 km/s, 71 ps, 4.0%; branch 2 at q = (0, 0, 1/9), ×2, 13 cm⁻¹, 2.2 km/s, 68 ps, 3.8%; branch 3 at q = (0, 1/3, 1/9), ×4, 34 cm⁻¹, 3.8 km/s, 13 ps, 3.4%; branch 3 at q = (1/5, 0, 1/9), ×4, 30 cm⁻¹, 3.8 km/s, 11 ps, 2.9%; branch 1 at q = (0, 0, 1/9), ×2, 13 cm⁻¹, 2.1 km/s, 57 ps, 2.8%; branch 1 at q = (1/5, 0, 0), ×2, 10 cm⁻¹, 2.1 km/s, 81 ps, 2.7%; branch 2 at q = (1/5, 0, 1/9), ×4, 18 cm⁻¹, 2.3 km/s, 28 ps, 2.7%. The modes nearest Γ also stand for the longer waves that the mesh misses, so their shares, and those of the lowest frequencies, depend on the mesh. The four-phonon rates are sampled at random, so the lifetime and share of a mode that is scattered mostly that way can be far off.", "It would be 21% higher without four-phonon scattering, the same with one isotope of each element, and 3% higher by relaxation times. Tunnelling between modes gives 18% of it, or 0.14 W/(m K), which is left out of the shares of the heat above. Our own correction for the longest sound waves, which phono3py's mesh samples poorly, gives 14% of the conductivity. In grains of 100 nm, whose walls scatter every phonon, it is 0.61 W/(m K), or 77% as much. Of the heat in those grains, tunnelling aside, half is carried below 35 cm⁻¹ and nine tenths below 87, and the lowest three branches carry 68%. With the bulk crystal's tunnelling, the conductivity within such a grain is 0.63 W/(m K) along a, 0.54 along b and 0.67 along c. Tunnelling isn't calculated again for the mean values without four-phonon scattering, with one isotope of each element and in grains, but is held at 0.14 W/(m K).", "By the fitted force constants, the lowest optical mode at Γ is 53 cm⁻¹, moving the atoms mostly along b, with 98% of its kinetic energy on Ba (91% on Ba1); and the lowest mode of the waves that double the cell, at the zone-boundary point q = (0, 1, 0), is 38 cm⁻¹, with 77% of its kinetic energy on Ba (54% on Ba2 and 23% on Ba1) and 23% on P (12% on P1 and 11% on P2). Under 40 cm⁻¹ the fit can be off by tens of cm⁻¹, and can hide a weak instability.", "At 600 K its phonons are strongly damped. Heat then also shifts their frequencies, which is left out, and can change the value by a third or more.", "A separate calculation of its harmonic spectrum, by frozen waves, found no imaginary mode at its own wavevectors.", "The remaining notes are on the crystal's structure and ground state.", "At its size, the gap in r²SCAN+rVV10 is typically 20 to 40% too narrow, by our tests, and can be under half the real one."]}, "run_times": {"this_property": ["Drawing of randomly displaced supercells: 1 s on 4 vCPUs (Intel Xeon).", "r²SCAN+rVV10 single point, 104 runs: from 6 s (42 atoms, 4 k-points) to 41 s (70 atoms, 4 k-points) on 16 vCPUs, summing to 26 min.", "r²SCAN DFPT permittivity and Born charges with their ground state (14 atoms, 96 k-points, further k-points of its own for the field's response): 64 s on 16 vCPUs (AMD EPYC).", "phono3py and FourPhonon, phonon Boltzmann transport with three-phonon scattering and randomly sampled four-phonon processes, after a fit of force constants to given forces (14 atoms, 540 three-phonon q-points): 3.5 min on 16 vCPUs (AMD EPYC).", "Together these used 8.2 vCPU-hours."]}}